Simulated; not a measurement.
{"formula": "MgHfZn17", "space_group": "R3m", "property": "electric field gradients and quadrupole couplings", "method": {"name": "r²SCAN", "program": "dft", "known_error": "In our tests on 74 crystals, 83 quadrupole couplings of various elements lay typically 10% from the measured ones, and within 25% four times in five, though small ones can be far off."}, "notes": ["The gradients are for atoms at rest. Vzz is the tensor's principal value of largest size. A coupling is the size of eQVzz/h, for the isotope's tabulated quadrupole moment Q (Stone, IAEA, INDC(NDS)-0833, 2021). A site's number counts its element's sites in the structure's order.", "Spin–orbit coupling is left out, which can move the gradients at and beside Hf. In our tests it moved some heavy elements' by next to nothing, and Bi's in Bi₂Se₃ by over half."], "caution": "Some of these results are doubtful; see the notes after them.", "values": {"sites": {"Mg": {"Vzz_1e21_V_per_m2": 1.06, "asymmetry": 0.0, "isotope": "25Mg", "quadrupole_coupling_size_MHz": 5.11, "highest_NQR_line_MHz": 1.53}, "Hf": {"Vzz_1e21_V_per_m2": 4.75, "asymmetry": 0.0, "isotope": "177Hf", "quadrupole_coupling_size_MHz": 387, "highest_NQR_line_MHz": 83.0}, "Zn1": {"Vzz_1e21_V_per_m2": -3.33, "asymmetry": 0.0, "Vzz_axis": "along c (towards a neighbouring Zn)", "isotope": "67Zn", "quadrupole_coupling_size_MHz": 9.81, "highest_NQR_line_MHz": 2.94}, "Zn2": {"Vzz_1e21_V_per_m2": -0.07, "asymmetry": 0.0, "Vzz_axis": "along c (towards a neighbouring Zn)", "isotope": "67Zn", "quadrupole_coupling_size_MHz": 0.209, "highest_NQR_line_MHz": 0.063}, "Zn3": {"Vzz_1e21_V_per_m2": 2.57, "asymmetry": 0.06, "Vzz_axis": "at 87° to its shortest bond (to Zn)", "isotope": "67Zn", "quadrupole_coupling_size_MHz": 7.59, "highest_NQR_line_MHz": 2.28}, "Zn4": {"Vzz_1e21_V_per_m2": 0.5, "asymmetry": 0.87, "Vzz_axis": "at 60° to its shortest bond (to Zn)", "isotope": "67Zn", "quadrupole_coupling_size_MHz": 1.47, "highest_NQR_line_MHz": 0.398}, "Zn5": {"Vzz_1e21_V_per_m2": 2.47, "asymmetry": 0.58, "Vzz_axis": "at 65° to its shortest bond (to Zn)", "isotope": "67Zn", "quadrupole_coupling_size_MHz": 7.29, "highest_NQR_line_MHz": 2.07}, "Zn6": {"Vzz_1e21_V_per_m2": 3.45, "asymmetry": 0.72, "Vzz_axis": "at right angles to c", "isotope": "67Zn", "quadrupole_coupling_size_MHz": 10.2, "highest_NQR_line_MHz": 2.82}}}, "structure": {"cell": {"a": 8.69, "c": 12.989}, "sites": [["Mg", "3a", 0, 0, 0.0075], ["Hf", "3a", 0, 0, 0.3], ["Zn", "3a", 0, 0, 0.5311], ["Zn", "3a", 0, 0, 0.733], ["Zn", "9b", 0.1666, 0.8334, 0.1206], ["Zn", "9b", 0.167, 0.833, 0.4634], ["Zn", "9b", 0.1741, 0.8259, 0.8129], ["Zn", "18c", 0.003, 0.3091, 0.6322]], "relaxed_in": "r²SCAN", "starting_structure": "a calculated one from the Alexandria database"}, "ground_state": {"method": "r²SCAN", "program": "dft", "energy_above_hull_meV_per_atom": 20, "magnetic_order": "none"}, "notes_on_the_results": {"notes": ["At Zn2, a coarser mesh of k-points changes the gradient by 18%.", "At Zn4, a coarser mesh of k-points changes the gradient by 18%.", "At Mg and Hf, a coarser mesh of k-points may change the gradient by up to a quarter, or by 0.04 × 10²¹ V/m² where it is small.", "Where the asymmetry is near 1, Vzz's sign and axis say little."]}, "run_times": {"this_property": ["r²SCAN single point with electric field gradients, 2 runs (19 atoms): 26 s (400 k-points) and 43 s (704 k-points) on 16 vCPUs (AMD EPYC)."]}}